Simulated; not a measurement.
{"formula": "Na3PaNp2Te6", "space_group": "C2/m", "property": "orbital make-up of the electronic states", "method": {"name": "r²SCAN+rVV10, with Löwdin's projections of the states", "program": "our DFT code", "known_error": "In our tests on 61 crystals, our DFT code and VASP agreed within 0.05 eV on a centre and 1 point on a share nine times in ten, but another choice of orbitals often changes a share by 10 to 60% of itself, and typically moves a centre by 0.1 eV, or by 0.3 for an early metal's d and 0.7 for a metal's p."}, "notes": ["Our DFT code projects the states on free atoms' orbitals, made orthogonal by Löwdin's method, and our own script averages over energy, so counts and shares are approximate.", "A shell's centre is the mean energy of the middle 80% of its filled states, over all its element's atoms, and its marks are the means around their 10% and 90% points. Its count includes its share of the bonds, so a formally empty shell has one too.", "Energies are from the Fermi level, and states are counted down to −12 eV, or −17 for Pa 6d, Np 6d, Te 5s and Te 5p. A shell may have gaps between its marks, so its centre is a mean and needn't be a level. Weight in a distant band can pull a mark far out, and the centre too.", "In reality the 5f states of Pa and Np are much changed by spin–orbit coupling and by correlation, which are left out, so their figures are only a rough guide.", "Densities of states are of both spins, and are converged to about 5%, except beside narrow peaks and in dips. Those at the Fermi level are averaged over about 0.1 eV, so beside a steep edge they take in its tail.", "The rest of the states lies in shells that aren't named, such as most elements' outer s, or in no orbital, as between the atoms. Most metals' empty p shells aren't projected on, so their neighbours' counts and shares take in part of that weight.", "The d shells of Pa and Np are wide enough to take in part of the neighbours' states, so their weight in the filled states and at the Fermi level can be too high.", "These states are calculated without spin–orbit coupling, which would split Te 5p.", "The remaining notes are on the crystal's structure and ground state.", "Few compounds of Pa have been made, so a missing competing phase is likelier than usual.", "A partly filled 5f shell has several states in r²SCAN, and a calculation can end in one that is up to 0.1 eV per atom above the lowest, with another gap and another ranking of the magnetic orders. In our tests, r²SCAN's volumes for metals with moments on uranium, plutonium or americium ran from 6% too small to 15% too large.", "The ground state's moments on protactinium and neptunium are the spins alone, without the orbital moments that spin–orbit coupling brings. The real moments on protactinium and neptunium, and their order, may be quite different, and in many such metals they vanish.", "DFT can miss strong correlation in the 5f bands of protactinium and neptunium, so the real states at the Fermi level may be quite different.", "r²SCAN+rVV10 can give a metal moments that are too large, or that the real one lacks, and can choose the wrong order."], "structure": {"cell": {"a": 7.765, "b": 13.39, "c": 7.892, "beta": 108.93}, "sites": [["Na", "2a", 0, 0, 0], ["Na", "4g", 0, 0.3328, 0], ["Pa", "2d", 0, 0.5, 0.5], ["Np", "4h", 0, 0.168, 0.5], ["Te", "4i", 0.2503, 0, 0.7422], ["Te", "8j", 0.247, 0.3351, 0.7435]], "relaxed_in": "r²SCAN+rVV10", "starting_structure": "a calculated one from the Alexandria database"}, "values": {"filled_shells": {"Pa 6d": {"electrons_per_atom": 2.4, "centre_eV": null, "lower_mark_eV": null, "upper_mark_eV": -2.0}, "Pa 5f": {"electrons_per_atom": 1.9, "centre_eV": -0.87, "lower_mark_eV": -3.1, "upper_mark_eV": 0.0}, "Np 6d": {"electrons_per_atom": 2.0, "centre_eV": null, "lower_mark_eV": null, "upper_mark_eV": -1.7}, "Np 5f": {"electrons_per_atom": 4.2, "centre_eV": -1.56, "lower_mark_eV": -2.5, "upper_mark_eV": -1.3}, "Te 5s": {"electrons_per_atom": 1.7, "centre_eV": -11.71, "lower_mark_eV": -12.0, "upper_mark_eV": -11.0}, "Te 5p": {"electrons_per_atom": 4.6, "centre_eV": -3.32, "lower_mark_eV": -4.5, "upper_mark_eV": -2.4}}, "states_at_the_fermi_level_per_eV_per_atom": 0.45, "mean_states_per_eV_per_atom_in_ranges_from_the_fermi_level": {"−1.5 to 0 eV": 0.33, "−0.3 to 0 eV": 0.26, "0 to 0.3 eV": 0.51, "0 to 1.5 eV": 1.34}, "shares_at_the_fermi_level_percent": {"Pa 5f": 49, "Np 6d": 22, "Np 5f": 12, "Pa 6d": 8, "Te 5p": 5, "the rest": 4}, "states_at_the_fermi_level_per_eV_per_atom_of_its_element": {"Pa 6d": 0.44, "Pa 5f": 2.64, "Np 6d": 0.58, "Np 5f": 0.31, "Te 5s": 0.004, "Te 5p": 0.048}}, "ground_state": {"method": "r²SCAN+rVV10", "program": "our DFT code", "energy_above_hull_meV_per_atom": 10, "magnetic_order": "ferromagnetic"}, "notes_on_the_results": {"notes": ["Part of Pa 6d lies far down, among the s bands, which pull its lower mark down to −11.1 eV, and can pull its centre too, which comes out at −4.32 eV, so neither is given as a value.", "Part of Np 6d lies far down, among the s bands, which pull its lower mark down to −11.0 eV, and can pull its centre too, which comes out at −4.15 eV, so neither is given as a value.", "Within 1.5 eV of the Fermi level the density of states, per eV and atom and averaged over about 0.1 eV, is highest (2.84) at +1.40 eV. Unaveraged, it is under 0.002, as in a gap or a very light band, from about −1.02 to −0.52 eV."]}, "run_times": {"this_property": ["Our DFT code, r²SCAN+rVV10 single point with density of states (12 atoms, 180 k-points, 900-point k-mesh for the density of states, spin-polarised): 6.2 min on 16 vCPUs (Intel Xeon)."]}}